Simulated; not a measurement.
{"formula": "Ni3GeS", "space_group": "Pmc2_1", "property": "plasma frequency and Fermi velocity", "method": {"name": "r²SCAN", "program": "The DFT code and BoltzTraP2 26.3.1", "known_error": "In our tests on 28 metals, its plasma frequencies missed the measured ones by 13% in the median and were mostly too high, most of all in the magnets Fe and FeSn, at 1.7 and 2.6 times the measured."}, "notes": ["BoltzTraP2 interpolated the bands from 630 irreducible k-points. The sums over the Fermi surface are at 300 K, without spin–orbit coupling. The plasma frequency is Drude's, unscreened. All electrons are taken to have one mean free path λ, which isn't calculated. Correlations that make electrons heavier are left out."], "structure": {"cell": {"a": 3.631, "b": 6.488, "c": 5.724}, "sites": [["Ni", "2a", 0, 0.0827, 0], ["Ni", "2a", 0, 0.3161, 0.415], ["Ni", "2b", 0.5, 0.2013, 0.6889], ["Ge", "2b", 0.5, 0.1466, 0.268], ["S", "2a", 0, 0.3688, 0.7887]], "relaxed_in": "r²SCAN", "starting_structure": "a calculated one from the Alexandria database"}, "values": {"plasma_frequency_eV": 2.88, "rms_fermi_velocity_1e5_m_per_s": 2.99, "resistivity_times_mean_free_path_1e-16_ohm_m2": 18.6, "lowest_plasma_frequency_eV": 2.08, "highest_plasma_frequency_eV": 3.6, "resistivity_times_mean_free_path_along_best_axis_1e-16_ohm_m2": 12.1, "resistivity_times_mean_free_path_along_worst_axis_1e-16_ohm_m2": 35.6}, "ground_state": {"method": "r²SCAN", "program": "dft", "energy_above_hull_meV_per_atom": 40, "magnetic_order": "none"}, "notes_on_the_results": {"notes": ["The plasma frequency is 3.60 eV along a, 2.76 along c and 2.08 along b, with a root mean square of 2.88. On their own k-mesh, these sums have 0.48 states per eV and atom at the Fermi level.", "The resistivity times λ is 12.1 × 10⁻¹⁶ Ω m² along a, 19.7 along c and 35.6 along b, with a harmonic mean of 18.6."]}, "run_times": {"this_property": ["r²SCAN single point with band energies (10 atoms, 320 k-points, bands at 105 k-points): 38 s on 4 vCPUs (AMD EPYC).", "r²SCAN single point with band energies, 4 runs (10 atoms, 320 k-points): from 19 s (bands at 252 k-points) to 33 s (bands at 320 k-points) on 16 vCPUs (AMD EPYC), summing to 1.7 min.", "BoltzTraP2, band interpolation and Boltzmann transport, 3 runs (10 atoms, 8 bands): from 3 s (105 irreducible k-points) to 4 s (630 irreducible k-points) on 4 vCPUs (AMD EPYC), summing to 10 s.", "Together these used 30 vCPU-minutes."]}}